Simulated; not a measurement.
{"formula": "CaBiSbO6", "space_group": "P-31c", "property": "spin–orbit splittings at the band edges", "method": {"name": "r²SCAN with spin–orbit coupling", "program": "dft", "known_error": "In our tests on 11 semiconductors with no atom heavier than tellurium, r²SCAN's split-off energies were typically 5% under the measured ones (in Carrier and Wei, arXiv:cond-mat/0403409), while its gaps are usually too narrow, and its spin splittings have had only one test against measurement (Sakano et al., arXiv:1205.3005)."}, "notes": ["The bands, and so the gap, were made self-consistent with spin–orbit coupling, with no atom moved.", "The crystal has an inversion, which with time reversal keeps every level twofold, so no band's spins are split.", "The remaining notes are on the crystal's structure and ground state.", "The gap in r²SCAN is typically 20 to 30% too narrow, by our tests."], "values": {"r²SCAN_gap_without_the_coupling_eV": 2.21, "r²SCAN_gap_with_the_coupling_eV": 2.23, "valence_top_at": "H", "conduction_bottom_at": "Γ", "valence_spin_splitting_meV": 0, "valence_spin_splitting_coefficient_α_eV_Å": 0, "conduction_spin_splitting_meV": 0, "conduction_spin_splitting_coefficient_α_eV_Å": 0}, "structure": {"cell": {"a": 5.399, "c": 10.014}, "sites": [["Ca", "2b", 0, 0, 0], ["Bi", "2c", "1/3", "2/3", 0.25], ["Sb", "2d", "2/3", "1/3", 0.25], ["O", "12i", 0.0154, 0.3719, 0.6386]], "relaxed_in": "r²SCAN", "starting_structure": "a calculated one from the Alexandria database"}, "ground_state": {"method": "r²SCAN", "program": "dft", "energy_above_hull_meV_per_atom": 40, "magnetic_order": "none"}, "notes_on_the_results": {"notes": ["Without the coupling, neither edge is a threefold level that lies clear of the other bands, so no split-off energy is given."]}, "run_times": {"this_property": ["r²SCAN+SOC single point with band energies (18 atoms, 48 k-points, with a search for the band edges over many further k-points): 14 s on 16 vCPUs (AMD EPYC)."]}}